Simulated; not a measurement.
{"material": "amorphous Cu₆₆Ni₁₉P₁₅", "nominal_atomic_percent": {"Cu": 66.0, "Ni": 19.0, "P": 15.0}, "how_its_cells_were_made": "The learned potential PET-MAD-S 1.6 cooled 6 melts of about 100 atoms (starting temperature 1400 to 1600 K) at 15 to 51 K/ps, with its pressure corrected to DFT's, to 45% of their starting temperature, and then to 300 K in a few ps. VASP, in r²SCAN at one k-point, without spin, then relaxed each glass's atoms and volume at 0 K. So fast a quench leaves more disorder than a real glass has, and the composition may really crystallise or unmix.", "cell": "Number 6 of 6. One cell's values scatter about the glass's.", "atoms_in_the_cell": {"Cu": 67, "Ni": 19, "P": 15}, "structure": {"method": "A learned potential's quench, relaxed in r²SCAN by VASP.", "cubic_cell_side_angstrom": 10.569, "positions_angstrom": {"Cu": [[1.63, 3.55, 2.96], [2.41, 1.22, 7.65], [3.76, 1.33, 5.6], [2.32, 5.1, 0.38], [10.35, 8.72, 9.23], [4.86, 7.06, 3.55], [7.84, 1.73, 4.81], [7.02, 8.44, 7.84], [1.07, 5.93, 2.87], [3.22, 1.44, 3.22], [6.96, 10.12, 1.54], [9.25, 0.55, 0.79], [5.92, 0.85, 3.49], [1.07, 5.32, 8.98], [6.86, 3.58, 9.59], [6.56, 8.91, 3.82], [0.71, 9.73, 6.92], [3.86, 5.6, 8.82], [7.22, 2.06, 7.17], [2.61, 9.84, 2.44], [9.38, 8.04, 6.82], [7.66, 4.42, 5.58], [4.51, 10.49, 8.75], [1.94, 10.39, 4.82], [9.13, 8.79, 1.42], [1.14, 3.4, 7.59], [4.76, 0.81, 1.22], [1.24, 7.45, 7.59], [9.21, 6.44, 2.13], [3.02, 2.82, 1.1], [0.97, 9.48, 0.65], [4.78, 2.12, 7.72], [7.92, 9.67, 5.65], [6.91, 7.53, 1.75], [4.48, 6.89, 0.57], [6.9, 1.21, 10.31], [5.83, 0.25, 6.07], [8.3, 7.17, 10.31], [5.86, 4.3, 7.46], [1.58, 2.34, 5.33], [0.33, 0.5, 9.44], [8.49, 10.46, 3.32], [2.67, 7.9, 4.24], [10.54, 4.63, 1.13], [4.87, 8.99, 2.06], [3.45, 5.2, 2.46], [3.45, 3.91, 6.69], [2.35, 7.32, 9.83], [6.21, 6.08, 9.74], [3.35, 9.58, 6.64], [2.73, 0.95, 10.11], [2.18, 9.49, 8.79], [3.57, 9.23, 0.14], [0.54, 8.29, 2.78], [8.16, 9.63, 9.86], [8.95, 10.5, 7.73], [4.3, 8.08, 8.51], [5.3, 8.28, 5.85], [7.62, 4.9, 1.03], [7.34, 7.02, 5.65], [2.55, 7.49, 1.75], [5.97, 8.71, 10.28], [3.35, 6.94, 6.48], [4.27, 9.82, 4.29], [0.32, 6.98, 0.48], [5.17, 5.48, 5.36], [0.85, 2.95, 10.16]], "Ni": [[0.49, 7.05, 5.1], [0.27, 4.47, 4.8], [3.1, 3.34, 9.16], [5.0, 3.15, 2.64], [10.29, 2.35, 1.95], [8.99, 4.04, 3.19], [7.19, 5.75, 3.52], [10.01, 0.63, 5.37], [2.67, 5.36, 4.69], [9.17, 4.73, 9.64], [4.81, 4.4, 0.35], [9.57, 2.87, 6.3], [7.74, 6.05, 7.93], [9.24, 2.31, 8.82], [9.83, 5.44, 6.79], [0.31, 0.23, 3.04], [8.84, 8.0, 3.96], [7.65, 2.1, 2.01], [5.62, 2.91, 5.23]], "P": [[4.85, 2.39, 10.09], [8.89, 2.93, 0.37], [10.46, 9.2, 4.75], [5.6, 6.57, 7.41], [8.34, 3.98, 7.72], [0.14, 1.38, 7.37], [3.65, 3.44, 4.37], [6.71, 0.07, 8.28], [5.63, 5.41, 2.07], [1.52, 5.41, 6.5], [6.9, 3.47, 3.54], [9.23, 5.91, 4.48], [10.17, 2.4, 4.11], [1.42, 1.14, 1.39], [9.77, 6.65, 8.69]]}}, "density": {"method": "The volume that VASP's r²SCAN gave after the learned potential's quench.", "known_error": "Against 31 measured amorphous metals it was 3% high on average, and its root-mean-square error in a change was 9%.", "g_per_cm3": 8.21}, "resistivity": {"method": "Calculated by the Kubo–Greenwood formula, in r²SCAN without spin, by our plane-wave PAW DFT code, at 500 eV on a shifted 3×3×3 mesh. The formula's delta function is broadened to a half-width of 0.1 eV at 1/e of its height. The conductivity is averaged over the axes. The structure is VASP's relaxed one, with no thermal motion, so the temperature enters only by the Fermi function. Spin–orbit coupling, localisation beyond the cell, and a real sample's impurities, voids and surfaces are left out.", "known_error": "It narrowly missed our bar on 93 measured amorphous metals with under 40% of Mn, Fe and Co. It was about 10% low on average, and the root-mean-square error of the logarithm was 26% (32% among films), against 53% for one constant. By a split made afterwards, the 71 that are based on transition metals give 21% against 28%, with 83% of clearly different pairs in the right order, where our bar is 85%. All ten that measure over 300 µΩ cm came out at 0.4 to 0.7 of that. Only one of the 93 held nitrogen, and none was a boride or phosphide of an early transition metal.", "cautions": ["Some of these results are doubtful; see the notes after them."], "at_300_k_microohm_cm": 155.0, "at_other_broadenings_microohm_cm": {"0.05 eV": 221.0, "0.2 eV": 129.0, "0.4 eV": 126.0}, "notes_on_the_results": {"cautions": ["Halving or doubling the broadening changes it by over a fifth, so it isn't converged.", "Among the checked alloys that were calculated at 100 to 200 µΩ cm, one constant did as well as this method (22%), so a small difference from another such alloy may not be real."]}}, "density_of_states": {"method": "Our sums over the same levels, in r²SCAN without spin, by our plane-wave PAW DFT code, each broadened by exp(−x²/s²) with s = 0.15 eV, and counting both spins.", "known_error": "It wasn't checked against measurements. A measured Sommerfeld coefficient is larger than the bare one, by the electrons' coupling to vibrations and spins.", "at_the_fermi_level_per_ev_and_atom": 0.33}, "run_times": ["r²SCAN ground state and Kubo–Greenwood sums in our DFT code (101 atoms): 210 s on 16 vCPUs (AMD EPYC)."]}